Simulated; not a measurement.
{"formula": "CuInGeS4", "space_group": "I-4", "property": "Bader charges", "method": {"name": "r²SCAN, with Bader's analysis of the density", "program": "our DFT code", "known_error": "In our tests on over 100 crystals, our DFT code's and VASP's mean charges of an element differed by 0.01 e in the median, and by about 0.3 e at most, in perchlorates, where our DFT code's match a calculation with all the electrons."}, "notes": ["A Bader charge is not an oxidation state: in a salt it's usually smaller, and in an alloy it also counts how the atoms share the space.", "Our own script averages the atoms' charges, and gives any maximum of the density on a bond between two like atoms of a non-metal or metalloid to those atoms.", "The remaining notes are on the crystal's structure and ground state.", "r²SCAN puts Cu's and Ag's filled d levels too high, so such a compound's gap is typically 0.6 to 1.1 eV too narrow, and can close."], "structure": {"cell": {"a": 5.573, "c": 10.092}, "sites": [["Cu", "2a", 0, 0, 0], ["In", "2b", 0, 0, 0.5], ["Ge", "2c", 0, 0.5, 0.25], ["S", "8g", 0.2264, 0.2444, 0.1342]], "relaxed_in": "r²SCAN", "starting_structure": "a calculated one from the Materials Project"}, "values": {"mean_charges_e": {"Cu": 0.55, "In": 1.34, "Ge": 1.39, "S": -0.82}, "mean_basin_volumes_Å3": {"Cu": 14.2, "In": 18.8, "Ge": 13.0, "S": 27.7}}, "ground_state": {"method": "r²SCAN", "program": "our DFT code", "energy_above_hull_meV_per_atom": 0, "magnetic_order": "none"}, "run_times": {"this_property": ["Our DFT code, r²SCAN single point with Bader charges (7 atoms, 245 k-points): 13 s on 4 vCPUs (AMD EPYC)."]}}